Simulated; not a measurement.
{"formula": "Li3ScRh2O6", "space_group": "C2/m", "property": "effective masses", "method": {"name": "r²SCAN without spin–orbit coupling or phonons, as the bare bands' conductivity masses, averaged over each edge's carriers at 300 K", "program": "The DFT code and BoltzTraP2 26.3.1"}, "notes": ["A carrier's mass is the harmonic mean over directions.", "The distance to the next band is the least at one k-point, among the states within 0.1 eV of the edge.", "Coordinates of k are in the reciprocal axes of the conventional cell.", "The remaining notes are on the crystal's structure and ground state.", "In our tests on compounds of Rh, Ir, Pd, Pt or Au with oxygen or a halogen, the gap in r²SCAN was typically 30 to 50% narrower than HSE06's, which may itself be too wide."], "caution": "Some of these results are doubtful; see the notes after them.", "values": {"electron_mass_mₑ": 1.9, "electron_masses_by_direction_mₑ": {"along b": 1.3, "normal to the ab plane": 1.8, "along a": 3.6}, "electron_density_of_states_mass_mₑ": 3.1, "effective_density_of_conduction_states_at_300_K_per_cm3": 1.4e+20, "conduction_bottom_at": "near k = (0.03, 0.3, 0.49)", "distance_to_the_next_conduction_band_eV": 0.18, "hole_mass_mₑ": 3.5, "hole_masses_by_direction_mₑ": {"at 26° from [101]": 2.6, "along b": 2.7, "at 15° from [10−1]": 10}, "hole_density_of_states_mass_mₑ": 3.8, "effective_density_of_valence_states_at_300_K_per_cm3": 1.9e+20, "valence_top_at": "zone-boundary point k = (1, 0, 0)", "distance_to_the_next_valence_band_eV": 0.2}, "structure": {"cell": {"a": 12.917, "b": 3.064, "c": 5.945, "beta": 103.91}, "sites": [["Li", "2a", 0, 0, 0], ["Li", "4i", 0.3295, 0, 0.6707], ["Sc", "2c", 0, 0, 0.5], ["Rh", "4i", 0.3349, 0, 0.1711], ["O", "4i", 0.1686, 0, 0.5969], ["O", "4i", 0.1717, 0, 0.0643], ["O", "4i", 0.498, 0, 0.7414]], "relaxed_in": "r²SCAN", "starting_structure": "a calculated one from the Alexandria database"}, "ground_state": {"method": "r²SCAN", "program": "dft", "energy_above_hull_meV_per_atom": 1, "magnetic_order": "none"}, "notes_on_the_results": {"notes": ["The gap of these bands, 1.87 eV, is well under HSE06's with spin–orbit coupling, 3.43, but HSE06 can overstate the gaps of such compounds, so either may be the nearer."], "on_the_method": {"known_error": "We have no test on bands as narrow as its holes', whose masses depend strongly on the functional, and whose real carriers often hop as small polarons."}}, "run_times": {"this_property": ["r²SCAN single point with band energies, 5 runs (12 atoms, 96 k-points): from 5 s (bands at 144 k-points) to 9 s (bands at 285 k-points) on 16 vCPUs, summing to 37 s.", "r²SCAN single point with band energies (12 atoms, 96 k-points, bands at 1 k-point): 5 s on 4 vCPUs (AMD EPYC).", "BoltzTraP2, band interpolation and Boltzmann transport (12 atoms, 6 bands, 608 irreducible k-points): 19 s on 4 vCPUs (AMD EPYC).", "Together these used 11 vCPU-minutes."]}}